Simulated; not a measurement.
{"series": "Crystals of M(py)Br3 (py is c1ccncc1)", "what_changes": "the metal M, or the crystal's form", "about": "These values are gathered from the members' own records, and the series may have further members that aren't given here. A pair of members is compared in the methods that have both. The methods disagree on it if two put it in opposite orders, each by more than any stated margin, and it's otherwise too close to tell if one is within that margin. Signs are counted likewise. A percentage is null where the mean size is within the margin. Agreement between methods doesn't show that they're right.", "quantities": [{"quantity": "the static energy of sublimation, in kJ/mol", "methods_and_checks": ["Plane-wave PAW DFT in VASP 6.6.1, at 520 eV, without spin–orbit coupling. rev-vdW-DF2 relaxed the crystal, with its cell and in its starting symmetry unless a mode at Γ proved clearly unstable, and the free molecule. r²SCAN-D4, r²SCAN+rVV10 and, in all but the dearest crystals, PBE0-D4 are single points on those structures. The compound is taken to stay this crystal and to evaporate whole: melting, other crystal forms, the loss of a ligand and decomposition weren't calculated, so a value doesn't show that it can be sublimed. In a check against measurements, rev-vdW-DF2 met our marks for enthalpies and temperatures, but missed our mark for changes between like compounds. They're mostly halides, carbonyls, cyclopentadienyls and β-diketonates, with no amide or alkoxide. Some vibrations, single points and gases' shapes were redone after its first scores. On 69 measured crystals the enthalpy's mean error was 13% in rev-vdW-DF2, 13% in r²SCAN-D4, 19% in r²SCAN+rVV10 and 11% in PBE0-D4, with biases of +8%, +3%, +17% and +3%. Part of that is the measurements', as two of one compound differ by 13% on average, in the 39 that have several. In rev-vdW-DF2 the change between 92 like pairs was off by 14 kJ/mol (81% of its mean size), with the right sign in 40 of the 53 changes of 10 kJ/mol or more. On 29, the kelvins at which a measured pressure is reached were off by 8%, 12%, 8% and 12%, in that order of methods, and the pressures by a mean 1.0, 1.6, 1.0 and 1.7 powers of ten. For the 16 metal-organics, hypothetical packings included, log10 of the calculated pressure over the measured one averaged +1.2, +1.9, +0.1 and +2.4, and 9 M(acac)3's entropies of sublimation were 12 to 20% too high, which r²SCAN+rVV10's high enthalpies offset. Hypothetical packings were off by 24% in 25 enthalpies and 15% in 6 temperatures, in rev-vdW-DF2. The worst temperature, ZrBr4's, was off by -44%."], "members": [{"member": "Al(py)Br3 in P2_1/c, COD 4330869", "rev-vdW-DF2": 117.4, "r²SCAN-D4": 108.6, "r²SCAN+rVV10": 117.2, "PBE0-D4": 119.4}, {"member": "Ga(py)Br3 in P2_1/c, COD 4330862", "rev-vdW-DF2": 114.5, "r²SCAN-D4": 109.8, "r²SCAN+rVV10": 116.7, "PBE0-D4": 123.4}, {"member": "In(py)Br3 in Pbca, COD 4336761", "note": "Free In(py)Br3 has 1 mode under 15 cm⁻¹ in size. Unless it's only a group's turning, such a mode swings too far in the harmonic model, and each may overstate the pressure two to four times.", "rev-vdW-DF2": 117.2, "r²SCAN-D4": 110.4, "r²SCAN+rVV10": 121.0, "PBE0-D4": 121.3}], "agreement": {"margin": 2.0, "all methods": {"on_each_member's_sign": {"agree": 3, "disagree": 0}, "on_each_pair's_order": {"agree": 0, "disagree": 2, "too_close_to_tell": 1}}, "r²SCAN-D4 against rev-vdW-DF2": {"on_each_member's_sign": {"agree": 3, "disagree": 0}, "on_each_pair's_order": {"agree": 0, "disagree": 0, "too_close_to_tell": 3}, "mean_difference": -6.77, "mean_absolute_difference_as_percent_of_the_mean_size": 5.8, "mean_absolute_difference_in_changes_between_members_as_percent_of_their_mean_size": null}, "r²SCAN+rVV10 against rev-vdW-DF2": {"on_each_member's_sign": {"agree": 3, "disagree": 0}, "on_each_pair's_order": {"agree": 1, "disagree": 0, "too_close_to_tell": 2}, "mean_difference": 1.93, "mean_absolute_difference_as_percent_of_the_mean_size": 1.8, "mean_absolute_difference_in_changes_between_members_as_percent_of_their_mean_size": null}, "PBE0-D4 against rev-vdW-DF2": {"on_each_member's_sign": {"agree": 3, "disagree": 0}, "on_each_pair's_order": {"agree": 0, "disagree": 2, "too_close_to_tell": 1}, "mean_difference": 5.0, "mean_absolute_difference_as_percent_of_the_mean_size": 4.3, "mean_absolute_difference_in_changes_between_members_as_percent_of_their_mean_size": null}}}]}